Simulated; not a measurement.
{"formula": "CrO", "space_group": "Cccm", "property": "refractive index and optical absorption", "method": {"name": "r²SCAN+U by independent particles, moved to HSE06's gap, without excitons, local fields, phonons or spin–orbit coupling", "program": "dft", "known_error": "We have no test on magnets, and in our tests on 54 other crystals with direct gaps over 1.2 eV, it missed the refractive index measured below the gap by 3% on average."}, "notes": ["In a magnet one shift for all transitions is crude, and those within an ion's own shell, which colour many such crystals, are missing.", "The onsets share the error of HSE06's gap. In our tests on 44 magnetic insulators of 3d metals, HSE06 missed the measured gap, mostly an edge of absorption, by 0.7 eV on average, and was usually too wide.", "The remaining notes are on the crystal's structure and ground state.", "In our tests on oxides, the gap in r²SCAN with a U missed measured ones by 0.5 eV on average, and was about as often too wide as too narrow.", "r²SCAN+U can choose the wrong magnetic order, or give one to a crystal that really has none."], "caution": "The crystal's structure or ground state is in some doubt; see the notes after the results.", "values": {"refractive_index_at_long_wavelengths": 2.35, "electronic_permittivity": 5.54, "refractive_index_at_589_nm": 2.5, "refractive_index_at_589_nm_by_polarisation": {"along a": 2.52, "along b": 2.64, "along c": 2.35}, "birefringence_at_long_wavelengths": 0.2, "birefringence_at_589_nm": 0.285, "abbe_number": 11, "onset_of_direct_absorption_at_1_per_μm_eV": 3.28, "onset_above_band_gap_eV": 0.43, "onset_of_direct_absorption_at_10_per_μm_eV": 3.49, "direct_absorption_at_589_nm_per_μm": 0, "efficiency_of_an_ideal_solar_cell_0.5_μm_thick_by_direct_absorption_percent": 2.2}, "structure": {"cell": {"a": 4.144, "b": 4.237, "c": 5.355}, "sites": [["Cr", "4e", 0.25, 0.25, 0], ["O", "4a", 0, 0, 0.25]], "relaxed_in": "r²SCAN+U (U = 1 eV on Cr)", "starting_structure": "a calculated one from the Materials Project"}, "ground_state": {"method": "r²SCAN+U", "program": "dft", "energy_above_hull_meV_per_atom": 79, "magnetic_order": "antiferromagnetic"}, "notes_on_the_results": {"notes": ["Every transition is moved up by 1.10 eV, which makes the least direct gap 2.84 eV, as in HSE06. That is also its band gap.", "The transition across r²SCAN+U's least direct gap is forbidden or nearly so: its Kane energy 2|p|²/m is under 0.01 eV. The first transition at that point whose mean Kane energy is 1 eV or more lies 0.43 eV higher.", "Direct absorption that is under 1 per μm, but can still matter in a thick piece, begins at the least direct gap of 2.84 eV.", "Some polarisation reaches 1 per μm at 3.25 eV, and at 3.43 eV all of them do, a spread of 0.17 eV. By axis, it is first reached at 3.43 eV along a, 3.25 eV along b and 3.43 eV along c.", "Up to 10 eV, the mean ε₂, smoothed, has peaks of 7.4 at 3.9 eV and 5.6 at 8.4 eV.", "Sunlight (AM1.5G) offers 2.8 mA/cm² above the band gap of 2.84 eV, of which a film 500 nm thick on a mirror, with no reflection at its front, absorbs 1.0. With only the radiative loss of a perfect absorber with that gap, a film's efficiency would be 2.2%.", "The remaining notes are on the crystal's structure and ground state.", "The crystal's relaxation began in space group C2/c with 4 atoms in the primitive cell, and ended within 0.03 Å of the higher symmetry of space group Cccm.", "The lowest calculated mixture of competing phases rests on the fitted energy of Cr, with which that metal's compounds are usually off by 0.1 eV for each of its atoms, and seldom by over 0.3. Alloys and other metal-rich compounds of Cr are left out in r²SCAN+U, and one of them might lower the mixture.", "In rougher runs, whose k-points may differ, another magnetic order has nearly the lowest one's energy, and a gap in r²SCAN+U that is about 0.5 eV wider."]}, "run_times": {"this_property": ["HSE06 single point with band energies (8 atoms, 72 k-points, bands at 7 k-points, spin-polarised): 21 s on 16 vCPUs (AMD EPYC).", "r²SCAN+U single point with independent-particle optics, 2 runs (8 atoms, 392 k-points, spin-polarised): 40 s (1 k-point for the optics, 32 empty bands) and 15 min (43 empty bands) on 4 vCPUs (AMD EPYC).", "Together these used 67 vCPU-minutes."]}}